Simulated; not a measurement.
{"formula": "Fr2TlRhF6", "space_group": "Fm-3m", "property": "spin–orbit splittings at the band edges", "method": {"name": "r²SCAN with spin–orbit coupling", "program": "dft", "known_error": "In our tests on 11 semiconductors with no atom heavier than tellurium, r²SCAN's split-off energies were typically 5% under the measured ones (in Carrier and Wei, arXiv:cond-mat/0403409), while its gaps are usually too narrow, and its spin splittings have had only one test against measurement (Sakano et al., arXiv:1205.3005)."}, "notes": ["The bands, and so the gap, were made self-consistent with spin–orbit coupling, with no atom moved.", "The crystal has an inversion, which with time reversal keeps every level twofold, so no band's spins are split.", "The remaining notes are on the crystal's structure and ground state.", "Nearly all the compounds of Fr from which the hull is built are copies of like elements' compounds, so a missing competing phase is likelier than usual.", "In our tests on compounds of Rh, Ir, Pd, Pt or Au with oxygen or a halogen, the gap in r²SCAN was typically 30 to 50% narrower than HSE06's, which may itself be too wide.", "With spin–orbit coupling a gap in r²SCAN is usually too narrow, so it needn't be nearer the real one than the gap without."], "structure": {"cell": {"a": 9.306}, "sites": [["Fr", "8c", 0.25, 0.25, 0.25], ["Tl", "4a", 0, 0, 0], ["Rh", "4b", 0.5, 0.5, 0.5], ["F", "24e", 0.2855, 0, 0]], "relaxed_in": "r²SCAN", "starting_structure": "a guess, made by putting other elements into another crystal's structure, with its cell estimated from like compounds, by learned potentials and a fit to DFT's volumes"}, "values": {"r²SCAN_gap_without_the_coupling_eV": 2.51, "r²SCAN_gap_with_the_coupling_eV": 2.28, "valence_top_at": "X", "conduction_bottom_at": "L", "valence_split_off_energy_eV": 0.24, "valence_spin_splitting_meV": 0, "valence_spin_splitting_coefficient_α_eV_Å": 0, "conduction_spin_splitting_meV": 0, "conduction_spin_splitting_coefficient_α_eV_Å": 0}, "ground_state": {"method": "r²SCAN", "program": "dft", "energy_above_hull_meV_per_atom": 0, "magnetic_order": "none"}, "notes_on_the_results": {"notes": ["Without the coupling, the valence edge at X has three levels within 104 meV. With it, the second pair of levels there lies 208 meV lower than the first, and the third 289 meV lower. That fits one threefold level which the crystal field has split, with a split-off energy of 236 meV, though the levels' orbitals weren't examined. The coupling has the reverse of its sign in p orbitals, so papers often give this energy a minus sign.", "Without the coupling, the conduction edge isn't a threefold level that lies clear of the other bands, so it gets no split-off energy."]}, "run_times": {"this_property": ["r²SCAN+SOC single point with band energies (10 atoms, 4×4×4 k-mesh, with a search for the band edges over many further k-points): 34 s on 16 vCPUs (AMD EPYC)."]}}